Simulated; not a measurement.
{"formula": "NiIr2Pd", "space_group": "R-3m", "property": "optical response and colour of a metal", "method": {"name": "r²SCAN", "program": "dft", "known_error": "In our tests on 21 metals, its reflectance near 633 nm missed the measured one by 4 percentage points in the median, but by 19 to 28 in copper, TiN and AuAl₂, and in an earlier test by 38 in VN."}, "notes": ["The spectrum is that of independent particles, without local fields or spin–orbit coupling. The free electrons' damping isn't calculated, but taken as 0.1 eV. The transitions between bands are smeared by 0.1 eV, and their lifetimes, which would smooth peaks and dips, are left out.", "A reflectance is a flat surface's at normal incidence, and the colour is that of its mirror reflection in daylight. They and ε are means over polarisations. The film is free-standing and has that mean ε, and the sunlight is AM1.5G. The sphere is far smaller than the wavelength, and a value for a range is a mean over photon energy.", "These are the figures of the magnetic order that is given, and can change much with that order. The plasma energy and colour can be far off if the moments are false.", "The lowest plasmon is taken as the first energy at which ε₁ rises through zero with an ε₂ under 2, or under 5 if that zero is sharp.", "The remaining notes are on the crystal's structure and ground state.", "r²SCAN can give a metal moments that are too large, or that the real one lacks, and can choose the wrong order."], "values": {"unscreened_plasma_energy_of_free_electrons_eV": 7.22, "least_unscreened_plasma_energy_over_polarisations_eV": 6.5, "polarisation_of_plasmon_and_onset": "across c", "lowest_plasmon_eV": null, "interband_onset_eV": null, "reflectance_percent": {"450 nm": 69, "550 nm": 73, "633 nm": 78, "650 nm": 78}, "permittivity_at_633_nm": {"ε1": -24, "ε2": 23}, "interband_ε2": {"0.5 eV": 198, "0.75 eV": 117, "1 eV": 72, "1.25 eV": 46, "1.5 eV": 35, "2 eV": 22, "3 eV": 15, "5 eV": 5.3}, "plasmonic_quality_−ε1/ε2_at_633_nm": 1.0, "colour_CIELAB": {"L*": 89, "a*": 2, "b*": 3, "C*": 4}, "sunlight_absorbed_by_an_opaque_piece_percent": 20, "daylight_through_a_10_nm_film_percent": 16, "width_of_hyperbolic_range_eV": 0.0, "absorption_of_a_small_sphere_in_water_um2_per_um3": {"400 to 700 nm": 10, "700 to 1350 nm": 1.7}, "mean_interband_ε2_from_800_to_2500_nm": 85}, "structure": {"cell": {"a": 2.697, "c": 25.849}, "sites": [["Ni", "3a", 0, 0, 0], ["Ir", "6c", 0, 0, 0.2554], ["Pd", "3b", 0, 0, 0.5]], "relaxed_in": "r²SCAN", "starting_structure": "a calculated one from the Alexandria database"}, "ground_state": {"method": "r²SCAN", "program": "dft", "energy_above_hull_meV_per_atom": 80, "magnetic_order": "ferromagnetic"}, "notes_on_the_results": {"notes": ["The free electrons' plasma energy is 7.22 eV (7.6 across c and 6.5 along c). The plasmon is given for light polarised across c, where the crystal conducts best. That polarisation's ε₁ first rises through zero at 8.13 eV, but with an ε₂ of 3.6 that is too damped to count as a plasmon. With such a loss a zero counts only if its width is under a fifth of its energy, and this one's width is more than that energy. That polarisation has no plasmon up to 24 eV.", "For light polarised across c, the ε₂ of the transitions between bands is already over 1 at 0.3 eV, the lowest energy that is looked at, so no onset is given.", "The absorption of a small sphere of it in water has no strong, clear peak between 0.5 and 5 eV, but rises to 97 μm² per μm³ by 5 eV. The sphere's plasmon needs ε₁ near −3.5 and a small ε₂.", "From 7.42 eV to 8 eV, the highest that is looked at, ε₁ is negative for one polarisation and positive for another. But to count as hyperbolic it has to be larger in size than ε₂ in both, and no such range is 0.05 eV wide. Within that stretch it comes nearest at 7.59 eV, where ε is −0.25 + 3.5i across c and 0.22 + 3.1i along c."]}, "run_times": {"this_property": ["r²SCAN single point with independent-particle optics (4 atoms, 6,272 k-points, 76 bands, k·p interpolation between the k-points, spin-polarised): 2.5 min on 16 vCPUs (Intel Xeon)."]}}